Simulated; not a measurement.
{"formula": "CdGaSbO5", "space_group": "C2/c", "property": "effective masses", "method": {"name": "r²SCAN without spin–orbit coupling or phonons, as the bare bands' conductivity masses, averaged over each edge's carriers at 300 K", "program": "The DFT code and BoltzTraP2 26.3.1", "known_error": "We have no test on bands as narrow as its holes', whose masses depend strongly on the functional, and whose real carriers often hop as small polarons, while in our tests the electrons' masses of 12 semiconductors were 8% off HSE06's."}, "notes": ["A carrier's mass is the harmonic mean over directions.", "The distance to the next band is the least at one k-point, among the states within 0.1 eV of the edge.", "The remaining notes are on the crystal's structure and ground state.", "The gap of an oxide of Zn, Cd, In or tetravalent Sn in r²SCAN is often half the real one."], "structure": {"cell": {"a": 6.619, "b": 9.046, "c": 7.338, "beta": 114.31}, "sites": [["Cd", "4e", 0, 0.3361, 0.25], ["Ga", "4e", 0, 0.6862, 0.25], ["Sb", "4a", 0, 0, 0], ["O", "4e", 0, 0.0839, 0.25], ["O", "8f", 0.1177, 0.1972, 0.6147], ["O", "8f", 0.1886, 0.446, 0.9275]], "relaxed_in": "r²SCAN", "starting_structure": "a calculated one from the Alexandria database"}, "values": {"electron_mass_mₑ": 0.27, "electron_masses_by_direction_mₑ": {"at 9° from the normal to the bc plane": 0.25, "along b": 0.26, "at 9° from c": 0.29}, "electron_density_of_states_mass_mₑ": 0.26, "effective_density_of_conduction_states_at_300_K_per_cm3": 3.4e+18, "conduction_bottom_at": "Γ", "distance_to_the_next_conduction_band_eV": 3.57, "hole_mass_mₑ": 4.2, "hole_masses_by_direction_mₑ": {"along [101]": 2.0, "at 8° from [10−1]": 6.8, "along b": 13}, "hole_density_of_states_mass_mₑ": 6.5, "effective_density_of_valence_states_at_300_K_per_cm3": 4.2e+20, "valence_top_at": "Γ", "distance_to_the_next_valence_band_eV": 0.04}, "ground_state": {"method": "r²SCAN", "program": "dft", "energy_above_hull_meV_per_atom": 21, "magnetic_order": "none"}, "run_times": {"this_property": ["r²SCAN single point with band energies, 5 runs (16 atoms, 48 k-points): from 10 s (bands at 88 k-points) to 26 s (bands at 320 k-points) on 16 vCPUs (Intel Xeon), summing to 77 s.", "r²SCAN single point with band energies (16 atoms, 48 k-points, bands at 1 k-point): 8 s on 4 vCPUs (Intel Xeon).", "BoltzTraP2, band interpolation and Boltzmann transport (16 atoms, 5 bands, 538 irreducible k-points): 8 s on 4 vCPUs (Intel Xeon).", "Together these used 22 vCPU-minutes."]}}